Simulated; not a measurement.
{"material": "Si₀.₈₇₅Sn₀.₁₂₅/Si₀.₇₅Ge₀.₂₅ on Si₀.₇₅Ge₀.₂₅(001)", "family": "junctions of silicon, germanium and tin", "design": {"substrate": "Si0.75Ge0.25", "face": "001", "first": "Si0.875Sn0.125", "second": "Si0.75Ge0.25"}, "junction": "Si₀.₈₇₅Sn₀.₁₂₅/Si₀.₇₅Ge₀.₂₅ on Si₀.₇₅Ge₀.₂₅(001)", "substrate": "Si0.75Ge0.25", "face": "001", "method": "VASP. Each layer is strained to the substrate's lattice and relaxed in r²SCAN+rVV10. Its band edges are HSE06's, plus the shift that spin–orbit coupling gives the valence edge in r²SCAN. A superlattice of the two, relaxed in r²SCAN, lines them up. An alloy's conduction edge is the centre of its lowest unfolded valley. Its valence edge comes from the centre of its cell's three top levels, split again by the standard three-band formula, with its parents' calculated splitting under this strain and the cell's own strength of spin–orbit coupling.", "check_against_measurements": {"summary": "Against 19 measured junctions on (001), the barrier for holes missed by 0.10 eV on average, which passed narrowly. Most were measured by only one laboratory each, 17 have pure silicon as one side, and only three differ in tin, by up to 10%. The four barriers for electrons all join silicon to alloys with at most 35% germanium, so those in germanium-rich or tin alloys are unchecked, as are junctions of germanium with its tin alloys, the (110) face and the gaps.", "properties": {"barrier for holes": {"bar": "met", "least_change_taken_as_resolved": "0.2 eV"}, "barrier for electrons": {"bar": "missed, with only four measured junctions against the six needed, though those were 0.05 eV off on average", "least_change_taken_as_resolved": "0.2 eV"}}}, "limits": "The atoms are at rest and the interfaces abrupt. Each layer is taken as coherent and uniform, whether or not it could be grown so. This method's gaps are mostly too small, by up to about 0.3 eV in cubic III–V compounds, 0.5 in cubic II–VI ones and 0.9 in ZnO, so it can close a narrow gap that is really open. Against the centre of the top levels in cells of 256 atoms, in r²SCAN without spin–orbit coupling, an alloy's valence edge was mostly within 0.04 eV, but up to 0.12 too low in alloys of very unlike anions, whose highest, partly localised level lay up to 0.18 above it. The small cell also mixes the valleys, so the conduction edge can lie 0.3 eV above the cell's lowest level, and is then uncertain by about 0.1.", "definition": "A barrier is the step in energy that a carrier meets in passing from the first layer into the second, as the mean of the superlattice's two interfaces. For electrons it is the second layer's conduction edge less the first's, and for holes the first layer's valence edge less the second's.", "barriers_eV": {"HSE06": {"electrons": 0.077, "holes": 0.195}, "HSE06 with spin–orbit coupling": {"electrons": 0.077, "holes": 0.222}}, "alignment_as_calculated": "of type I, with both carriers in the first layer, though its smaller barrier is near enough to zero for the method's error to change the type", "first_layer": {"material": "Si0.875Sn0.125", "cell": "one special quasirandom structure of 32 atoms", "unstrained_a_by_Vegards_law_A": 5.569, "mean_strain_in_plane_percent": -1.49, "strain_along_growth_axis_percent": 1.04, "mean_tensile_stress_in_plane_GPa": -2.4, "mean_bond_lengths_A": {"Si–Si": 2.358, "Si–Sn": 2.522, "Sn–Sn": 2.681}, "band_gap_eV": {"HSE06": 0.787, "HSE06 with spin–orbit coupling": 0.721}, "HSE06_valleys_above_conduction_edge_eV": {"Δ": [0.0, 0.0, 0.15], "X": [0.04, 0.08, 0.18], "L": [0.91, 0.89, 0.9, 0.89], "Γ": [1.84]}, "splitting_of_top_two_valence_bands_from_its_parents_under_this_strain_eV": 0.086, "small_cells_own_highest_level_above_the_valence_edge_eV": 0.069, "structure_before_relaxing": {"cell_A": [[7.758, 0.0, 0.0], [0.0, 7.758, 0.0], [0.0, 0.0, 11.296]], "symbols": ["Si", "Si", "Si", "Si", "Si", "Si", "Si", "Si", "Si", "Si", "Si", "Si", "Si", "Si", "Si", "Si", "Si", "Si", "Si", "Sn", "Si", "Sn", "Si", "Sn", "Si", "Si", "Si", "Si", "Si", "Si", "Sn", "Si"], "positions_A": [[0.0, 0.0, 0.706], [1.94, 0.0, 2.118], [1.94, 1.94, 3.53], [0.0, 1.94, 4.942], [0.0, 0.0, 6.354], [1.94, 0.0, 7.766], [1.94, 1.94, 9.178], [0.0, 1.94, 10.59], [0.0, 3.879, 0.706], [1.94, 3.879, 2.118], [1.94, 5.819, 3.53], [0.0, 5.819, 4.942], [0.0, 3.879, 6.354], [1.94, 3.879, 7.766], [1.94, 5.819, 9.178], [0.0, 5.819, 10.59], [3.879, 0.0, 0.706], [5.819, 0.0, 2.118], [5.819, 1.94, 3.53], [3.879, 1.94, 4.942], [3.879, 0.0, 6.354], [5.819, 0.0, 7.766], [5.819, 1.94, 9.178], [3.879, 1.94, 10.59], [3.879, 3.879, 0.706], [5.819, 3.879, 2.118], [5.819, 5.819, 3.53], [3.879, 5.819, 4.942], [3.879, 3.879, 6.354], [5.819, 3.879, 7.766], [5.819, 5.819, 9.178], [3.879, 5.819, 10.59]]}, "structure_after_relaxing": {"cell_A": [[7.758, 0.0, 0.0], [0.0, 7.758, 0.0], [0.0, 0.0, 11.253]], "symbols": ["Si", "Si", "Si", "Si", "Si", "Si", "Si", "Si", "Si", "Si", "Si", "Si", "Si", "Si", "Si", "Si", "Si", "Si", "Si", "Sn", "Si", "Sn", "Si", "Sn", "Si", "Si", "Si", "Si", "Si", "Si", "Sn", "Si"], "positions_A": [[0.022, 0.006, 0.704], [1.902, -0.017, 2.14], [1.825, 1.954, 3.397], [0.038, 1.957, 4.865], [0.133, -0.009, 6.168], [1.886, -0.043, 7.732], [1.83, 1.936, 9.035], [0.032, 1.965, 10.56], [0.041, 3.886, 0.724], [1.903, 3.892, 2.136], [1.92, 5.793, 3.515], [0.022, 5.797, 4.887], [0.028, 3.887, 6.273], [1.905, 3.914, 7.741], [1.909, 5.815, 9.179], [0.132, 5.813, 10.679], [3.859, -0.082, 0.836], [5.859, -0.039, 2.112], [5.935, 1.937, 3.42], [3.848, 1.952, 4.875], [3.73, -0.116, 6.305], [5.852, 0.064, 7.631], [5.946, 2.065, 9.127], [3.866, 1.958, 10.562], [3.845, 3.967, 0.857], [5.86, 3.914, 2.113], [5.84, 5.816, 3.544], [3.857, 5.785, 4.901], [3.865, 3.969, 6.409], [5.865, 3.833, 7.639], [5.818, 5.72, 9.295], [3.728, 5.809, 10.697]]}}, "second_layer": {"material": "Si0.75Ge0.25", "cell": "one special quasirandom structure of 32 atoms", "unstrained_a_by_Vegards_law_A": 5.486, "mean_strain_in_plane_percent": 0.0, "strain_along_growth_axis_percent": -0.18, "mean_tensile_stress_in_plane_GPa": 0.2, "mean_bond_lengths_A": {"Ge–Ge": 2.429, "Si–Ge": 2.39, "Si–Si": 2.358}, "band_gap_eV": {"HSE06": 1.059, "HSE06 with spin–orbit coupling": 1.02}, "HSE06_valleys_above_conduction_edge_eV": {"Δ": [0.03, 0.04, 0.0], "X": [0.12, 0.16, 0.09], "L": [0.78, 0.79, 0.78, 0.79], "Γ": [2.09]}, "splitting_of_top_two_valence_bands_from_its_parents_under_this_strain_eV": 0.0, "small_cells_own_highest_level_above_the_valence_edge_eV": 0.005, "structure_before_relaxing": {"cell_A": [[7.758, 0.0, 0.0], [0.0, 7.758, 0.0], [0.0, 0.0, 10.972]], "symbols": ["Si", "Si", "Si", "Ge", "Ge", "Si", "Si", "Si", "Si", "Si", "Si", "Si", "Ge", "Si", "Ge", "Si", "Si", "Si", "Si", "Si", "Ge", "Si", "Si", "Si", "Si", "Ge", "Ge", "Si", "Si", "Ge", "Si", "Si"], "positions_A": [[0.0, 0.0, 0.686], [1.94, 0.0, 2.057], [1.94, 1.94, 3.429], [0.0, 1.94, 4.8], [0.0, 0.0, 6.172], [1.94, 0.0, 7.543], [1.94, 1.94, 8.915], [0.0, 1.94, 10.286], [0.0, 3.879, 0.686], [1.94, 3.879, 2.057], [1.94, 5.819, 3.429], [0.0, 5.819, 4.8], [0.0, 3.879, 6.172], [1.94, 3.879, 7.543], [1.94, 5.819, 8.915], [0.0, 5.819, 10.286], [3.879, 0.0, 0.686], [5.819, 0.0, 2.057], [5.819, 1.94, 3.429], [3.879, 1.94, 4.8], [3.879, 0.0, 6.172], [5.819, 0.0, 7.543], [5.819, 1.94, 8.915], [3.879, 1.94, 10.286], [3.879, 3.879, 0.686], [5.819, 3.879, 2.057], [5.819, 5.819, 3.429], [3.879, 5.819, 4.8], [3.879, 3.879, 6.172], [5.819, 3.879, 7.543], [5.819, 5.819, 8.915], [3.879, 5.819, 10.286]]}, "structure_after_relaxing": {"cell_A": [[7.758, 0.0, 0.0], [0.0, 7.758, 0.0], [0.0, 0.0, 10.953]], "symbols": ["Si", "Si", "Si", "Ge", "Ge", "Si", "Si", "Si", "Si", "Si", "Si", "Si", "Ge", "Si", "Ge", "Si", "Si", "Si", "Si", "Si", "Ge", "Si", "Si", "Si", "Si", "Ge", "Ge", "Si", "Si", "Ge", "Si", "Si"], "positions_A": [[0.004, 0.008, 0.691], [1.947, -0.003, 2.044], [1.967, 1.939, 3.381], [0.002, 1.931, 4.744], [0.004, -0.018, 6.189], [1.944, 0.024, 7.559], [1.944, 1.939, 8.907], [0.011, 1.937, 10.267], [0.024, 3.873, 0.664], [1.943, 3.882, 2.037], [1.944, 5.82, 3.403], [0.031, 5.826, 4.774], [0.025, 3.896, 6.16], [1.967, 3.855, 7.538], [1.947, 5.819, 8.914], [-0.016, 5.822, 10.293], [3.875, 0.003, 0.685], [5.811, 0.023, 2.03], [5.79, 1.919, 3.407], [3.874, 1.955, 4.767], [3.875, 0.006, 6.167], [5.814, -0.003, 7.576], [5.816, 1.92, 8.933], [3.87, 1.933, 10.272], [3.856, 3.877, 0.659], [5.816, 3.854, 2.023], [5.815, 5.84, 3.431], [3.848, 5.802, 4.793], [3.855, 3.872, 6.14], [5.789, 3.883, 7.554], [5.812, 5.839, 8.94], [3.896, 5.826, 10.298]]}}, "superlattice_before_relaxing": {"cell_A": [[7.758, 0.0, 0.0], [0.0, 7.758, 0.0], [0.0, 0.0, 33.309]], "symbols": ["Si", "Si", "Si", "Si", "Si", "Si", "Si", "Si", "Si", "Si", "Si", "Si", "Si", "Si", "Si", "Si", "Si", "Si", "Si", "Sn", "Si", "Sn", "Si", "Sn", "Si", "Si", "Si", "Si", "Si", "Si", "Sn", "Si", "Si", "Si", "Si", "Si", "Si", "Si", "Si", "Si", "Si", "Si", "Si", "Sn", "Si", "Si", "Si", "Si", "Si", "Si", "Si", "Ge", "Ge", "Si", "Si", "Si", "Si", "Si", "Si", "Si", "Ge", "Si", "Ge", "Si", "Si", "Si", "Si", "Si", "Ge", "Si", "Si", "Si", "Si", "Ge", "Ge", "Si", "Si", "Ge", "Si", "Si", "Si", "Si", "Si", "Ge", "Si", "Si", "Si", "Si", "Si", "Si", "Si", "Si", "Si", "Ge", "Ge", "Si"], "positions_A": [[0.022, 0.006, 0.704], [1.902, 7.741, 2.14], [1.825, 1.954, 3.397], [0.038, 1.957, 4.865], [0.133, 7.75, 6.168], [1.886, 7.715, 7.732], [1.83, 1.936, 9.035], [0.032, 1.965, 10.56], [0.041, 3.886, 0.724], [1.903, 3.892, 2.136], [1.92, 5.793, 3.515], [0.022, 5.797, 4.887], [0.028, 3.887, 6.273], [1.905, 3.914, 7.741], [1.909, 5.815, 9.179], [0.132, 5.813, 10.679], [3.859, 7.677, 0.836], [5.859, 7.72, 2.112], [5.935, 1.937, 3.42], [3.848, 1.952, 4.875], [3.73, 7.642, 6.305], [5.852, 0.064, 7.631], [5.946, 2.065, 9.127], [3.866, 1.958, 10.562], [3.845, 3.967, 0.857], [5.86, 3.914, 2.113], [5.84, 5.816, 3.544], [3.857, 5.785, 4.901], [3.865, 3.969, 6.409], [5.865, 3.833, 7.639], [5.818, 5.72, 9.295], [3.728, 5.809, 10.697], [0.022, 0.006, 11.957], [1.902, 7.741, 13.394], [1.825, 1.954, 14.65], [0.038, 1.957, 16.118], [0.041, 3.886, 11.978], [1.903, 3.892, 13.389], [1.92, 5.793, 14.769], [0.022, 5.797, 16.14], [3.859, 7.677, 12.089], [5.859, 7.72, 13.366], [5.935, 1.937, 14.673], [3.848, 1.952, 16.128], [3.845, 3.967, 12.11], [5.86, 3.914, 13.366], [5.84, 5.816, 14.798], [3.857, 5.785, 16.155], [0.004, 0.008, 17.571], [1.947, 7.756, 18.924], [1.967, 1.939, 20.261], [0.002, 1.931, 21.625], [0.004, 7.74, 23.069], [1.944, 0.024, 24.439], [1.944, 1.939, 25.787], [0.011, 1.937, 27.147], [0.024, 3.873, 17.545], [1.943, 3.882, 18.917], [1.944, 5.82, 20.283], [0.031, 5.826, 21.654], [0.025, 3.896, 23.04], [1.967, 3.855, 24.418], [1.947, 5.819, 25.794], [7.742, 5.822, 27.174], [3.875, 0.003, 17.565], [5.811, 0.023, 18.91], [5.79, 1.919, 20.287], [3.874, 1.955, 21.647], [3.875, 0.006, 23.048], [5.814, 7.755, 24.456], [5.816, 1.92, 25.813], [3.87, 1.933, 27.152], [3.856, 3.877, 17.539], [5.816, 3.854, 18.903], [5.815, 5.84, 20.311], [3.848, 5.802, 21.674], [3.855, 3.872, 23.02], [5.789, 3.883, 24.435], [5.812, 5.839, 25.82], [3.896, 5.826, 27.178], [0.004, 0.008, 28.523], [1.947, 7.756, 29.876], [1.967, 1.939, 31.214], [0.002, 1.931, 32.577], [0.024, 3.873, 28.497], [1.943, 3.882, 29.87], [1.944, 5.82, 31.236], [0.031, 5.826, 32.607], [3.875, 0.003, 28.518], [5.811, 0.023, 29.863], [5.79, 1.919, 31.239], [3.874, 1.955, 32.599], [3.856, 3.877, 28.492], [5.816, 3.854, 29.855], [5.815, 5.84, 31.264], [3.848, 5.802, 32.626]]}, "superlattice_after_relaxing": {"cell_A": [[7.758, 0.0, 0.0], [0.0, 7.758, 0.0], [0.0, 0.0, 33.309]], "symbols": ["Si", "Si", "Si", "Si", "Si", "Si", "Si", "Si", "Si", "Si", "Si", "Si", "Si", "Si", "Si", "Si", "Si", "Si", "Si", "Sn", "Si", "Sn", "Si", "Sn", "Si", "Si", "Si", "Si", "Si", "Si", "Sn", "Si", "Si", "Si", "Si", "Si", "Si", "Si", "Si", "Si", "Si", "Si", "Si", "Sn", "Si", "Si", "Si", "Si", "Si", "Si", "Si", "Ge", "Ge", "Si", "Si", "Si", "Si", "Si", "Si", "Si", "Ge", "Si", "Ge", "Si", "Si", "Si", "Si", "Si", "Ge", "Si", "Si", "Si", "Si", "Ge", "Ge", "Si", "Si", "Ge", "Si", "Si", "Si", "Si", "Si", "Ge", "Si", "Si", "Si", "Si", "Si", "Si", "Si", "Si", "Si", "Ge", "Ge", "Si"], "positions_A": [[0.009, -0.066, 0.733], [1.932, 7.719, 2.091], [1.825, 1.966, 3.311], [0.059, 1.959, 4.822], [0.144, 7.74, 6.118], [1.885, 7.713, 7.703], [1.827, 1.937, 9.006], [0.036, 1.973, 10.538], [-0.011, 3.932, 0.701], [1.931, 3.905, 2.02], [1.961, 5.774, 3.461], [0.031, 5.788, 4.815], [0.036, 3.89, 6.23], [1.903, 3.914, 7.713], [1.91, 5.814, 9.154], [0.139, 5.81, 10.66], [3.88, 7.754, 0.746], [5.838, 7.726, 2.1], [5.941, 1.933, 3.408], [3.832, 1.956, 4.829], [3.727, 7.649, 6.275], [5.86, 0.065, 7.597], [5.95, 2.069, 9.104], [3.862, 1.967, 10.542], [3.898, 3.873, 0.714], [5.837, 3.897, 2.095], [5.807, 5.81, 3.511], [3.856, 5.777, 4.894], [3.864, 3.959, 6.388], [5.872, 3.832, 7.607], [5.817, 5.717, 9.275], [3.72, 5.804, 10.683], [0.022, 0.012, 11.926], [1.892, 7.757, 13.372], [1.82, 1.924, 14.7], [-0.016, 1.932, 16.129], [0.056, 3.887, 11.974], [1.892, 3.892, 13.441], [1.901, 5.844, 14.784], [-0.005, 5.835, 16.17], [3.853, 7.68, 12.067], [5.861, 7.724, 13.33], [5.932, 1.943, 14.628], [3.891, 1.933, 16.134], [3.824, 3.969, 12.116], [5.862, 3.923, 13.336], [5.853, 5.825, 14.764], [3.878, 5.833, 16.11], [-0.012, 0.009, 17.532], [1.928, 7.737, 18.911], [1.972, 1.941, 20.236], [-0.0, 1.933, 21.609], [0.003, 7.757, 23.096], [1.948, 0.03, 24.466], [1.949, 1.94, 25.822], [0.014, 1.938, 27.183], [0.019, 3.877, 17.492], [1.921, 3.907, 18.908], [1.912, 5.823, 20.304], [0.035, 5.827, 21.71], [0.026, 3.882, 23.066], [1.972, 3.848, 24.442], [1.948, 5.817, 25.821], [7.744, 5.819, 27.211], [3.884, -0.124, 17.603], [5.823, -0.007, 18.919], [5.779, 1.924, 20.26], [3.872, 1.958, 21.641], [3.874, 0.008, 23.057], [5.809, 7.76, 24.484], [5.812, 1.92, 25.85], [3.868, 1.932, 27.192], [3.85, 4.01, 17.571], [5.829, 3.889, 18.895], [5.843, 5.84, 20.352], [3.842, 5.802, 21.676], [3.852, 3.871, 23.029], [5.783, 3.878, 24.46], [5.811, 5.839, 25.852], [3.895, 5.824, 27.22], [0.01, 0.008, 28.56], [1.946, 7.757, 29.931], [1.964, 1.935, 31.288], [0.003, 1.925, 32.684], [0.027, 3.869, 28.546], [1.949, 3.875, 29.926], [1.953, 5.816, 31.288], [0.02, 5.822, 32.633], [3.872, 0.008, 28.562], [5.816, 0.03, 29.894], [5.8, 1.903, 31.304], [3.882, 1.924, 32.672], [3.856, 3.87, 28.538], [5.814, 3.842, 29.909], [5.809, 5.849, 31.288], [3.864, 5.823, 32.686]]}, "run_times": ["r²SCAN+rVV10 relaxation of a strained layer in VASP, 2 runs (32 atoms): 1,095 to 1,434 s each on 16 vCPUs (AMD EPYC, Intel Xeon).", "r²SCAN and HSE06 levels of a strained layer in VASP, 2 runs (32 atoms): 588 to 1,542 s each on 16 vCPUs (AMD EPYC).", "r²SCAN levels of a strained layer, without and with spin–orbit coupling, in VASP, 2 runs (32 atoms): 342 to 381 s each on 16 vCPUs (AMD EPYC, Intel Xeon).", "r²SCAN relaxation of the superlattice in VASP (96 atoms): 655 s on 60 vCPUs (AMD EPYC)."]}